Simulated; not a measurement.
{"formula": "Mo3Ir5", "space_group": "Amm2", "property": "electric field gradients and quadrupole couplings", "method": {"name": "r²SCAN", "program": "dft", "known_error": "These runs use's own PAW data, which differ from the ground state's."}, "notes": ["The gradients are for atoms at rest. Vzz is the tensor's principal value of largest size. A coupling is the size of eQVzz/h, for the isotope's tabulated quadrupole moment Q (Stone, IAEA, INDC(NDS)-0833, 2021). A site's number counts its element's sites in the structure's order.", "Spin–orbit coupling is left out, which can move the gradients at and beside Ir. In our tests it moved some heavy elements' by next to nothing, and Bi's in Bi₂Se₃ by over half."], "caution": "Some of these results are doubtful; see the notes after them.", "values": {"sites": {"Mo1": {"Vzz_1e21_V_per_m2": 3.03, "asymmetry": 0.1, "isotope": "95Mo", "quadrupole_coupling_size_MHz": 1.61, "highest_NQR_line_MHz": 0.482}, "Mo2": {"Vzz_1e21_V_per_m2": -5.48, "asymmetry": 0.1, "isotope": "95Mo", "quadrupole_coupling_size_MHz": 2.92, "highest_NQR_line_MHz": 0.874}, "Mo3": {"Vzz_1e21_V_per_m2": -5.89, "asymmetry": 0.7, "isotope": "95Mo", "quadrupole_coupling_size_MHz": 3.14, "highest_NQR_line_MHz": 0.872}, "Ir1": {"Vzz_1e21_V_per_m2": -7.48, "asymmetry": 0.19, "Vzz_axis": "along a", "isotope": "191Ir", "quadrupole_coupling_size_MHz": 148, "highest_NQR_line_MHz": 74.2}, "Ir2": {"Vzz_1e21_V_per_m2": 5.37, "asymmetry": 0.31, "Vzz_axis": "at 55° to its shortest bond (to Ir)", "isotope": "191Ir", "quadrupole_coupling_size_MHz": 106, "highest_NQR_line_MHz": 53.8}, "Ir3": {"Vzz_1e21_V_per_m2": -10.0, "asymmetry": 0.81, "Vzz_axis": "along a", "isotope": "191Ir", "quadrupole_coupling_size_MHz": 198, "highest_NQR_line_MHz": 109}}}, "structure": {"cell": {"a": 4.4, "b": 5.498, "c": 9.62}, "sites": [["Mo", "2a", 0, 0, 0], ["Mo", "2a", 0, 0, 0.4964], ["Mo", "2b", 0.5, 0, 0.6659], ["Ir", "2b", 0.5, 0, 0.1656], ["Ir", "4d", 0, 0.2468, 0.2449], ["Ir", "4e", 0.5, 0.2475, 0.914]], "relaxed_in": "r²SCAN", "starting_structure": "a calculated one, made by putting other elements into a structure from the Materials Project or the Crystallography Open Database and relaxing it with the learned potential PET-OMat"}, "ground_state": {"method": "r²SCAN", "program": "dft", "energy_above_hull_meV_per_atom": 3, "magnetic_order": "none"}, "notes_on_the_results": {"notes": ["By Löwdin's projections in the DFT code, Ir1's d orbitals hold 7.82 electrons, and dxy + dx²−y² − (dxz + dyz)/2 − dz² is +0.02, with z along the axis of Vzz; Ir2's d orbitals hold 7.85 electrons, and dxy + dx²−y² − (dxz + dyz)/2 − dz² is +0.02, with z along the axis of Vzz; Ir3's d orbitals hold 7.84 electrons, and dxy + dx²−y² − (dxz + dyz)/2 − dz² is −0.02, with z along the axis of Vzz. These counts move charge from anions to cations, so they compare only between sites with like neighbours, and to about 0.03 electron. A positive imbalance makes Vzz more positive, but uneven p orbitals, which aren't counted, often outweigh it.", "The gradient at Ir1, Ir2 and Ir3 is less sure than the known error says.", "At Mo1, Mo2 and Mo3, a coarser mesh of k-points may change the gradient by up to a quarter, or by 0.04 × 10²¹ V/m² where it is small.", "Where the asymmetry is near 1, Vzz's sign and axis say little."]}, "run_times": {"this_property": ["r²SCAN single point with electric field gradients (8 atoms, 3,510 k-points): 4.8 min on 4 vCPUs (Intel Xeon).", "r²SCAN single point with electric field gradients on a coarser k-mesh as a check (8 atoms, 1,728 k-points): 38 s on 4 vCPUs (AMD EPYC).", "r²SCAN single point (8 atoms, 768 k-points): 27 s on 4 vCPUs (AMD EPYC).", "Together these used 23 vCPU-minutes."]}}